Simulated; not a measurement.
{"formula": "Ba2CaO3", "space_group": "P-3m1", "property": "orbital make-up of the electronic states", "method": {"name": "r²SCAN, with Löwdin's projections of the states", "program": "our DFT code", "known_error": "In our tests on 61 crystals, our DFT code and VASP agreed within 0.05 eV on a centre and 1 point on a share nine times in ten, but another choice of orbitals often changes a share by 10 to 60% of itself, and typically moves a centre by 0.1 eV, or by 0.3 for an early metal's d and 0.7 for a metal's p."}, "notes": ["Our DFT code projects the states on free atoms' orbitals, made orthogonal by Löwdin's method, and our own script averages over energy, so counts and shares are approximate.", "A shell's centre is the mean energy of the middle 80% of its filled states, over all its element's atoms, and its marks are the means around their 10% and 90% points. Its count includes its share of the bonds, so a formally empty shell has one too.", "What a shell has below the lowest energy that is counted, as in the 2s bands of N, O and F, is left out, so its count can be short.", "Energies are from the valence-band top, and states are counted down to −12 eV, or −17 for Ba 5p. A shell may have gaps between its marks, so its centre is a mean and needn't be a level. Weight in a distant band can pull a mark far out, and the centre too.", "The shares of the highest filled and the lowest empty state are means over any states that are degenerate with them. Those within 0.3 eV can differ, since a flatter band nearby can outweigh that state.", "The rest of the states lies in shells that aren't named, such as most elements' outer s, or in no orbital, as between the atoms. Most metals' empty p shells aren't projected on, so their neighbours' counts and shares take in part of that weight.", "The empty d shells of Ba and Ca are projected on for the shares, and not for the counts.", "The d shells of Ba and Ca are wide enough to take in part of the neighbours' states, so their weight in the filled states can be too high.", "These states are calculated without spin–orbit coupling, which would split Ba 5p.", "The remaining notes are on the crystal's structure and ground state.", "The gap in r²SCAN is typically 20 to 30% too narrow, by our tests."], "structure": {"cell": {"a": 3.728, "c": 9.281}, "sites": [["Ba", "2d", "1/3", "2/3", 0.3205], ["Ca", "1a", 0, 0, 0], ["O", "1b", 0, 0, 0.5], ["O", "2d", "1/3", "2/3", 0.8585]], "relaxed_in": "r²SCAN", "starting_structure": "a calculated one from the Open Quantum Materials Database"}, "values": {"filled_shells": {"Ba 5p": {"electrons_per_atom": 5.9, "centre_eV": -10.81, "lower_mark_eV": -11.6, "upper_mark_eV": -10.1}, "O 2p": {"electrons_per_atom": 5.4, "centre_eV": -0.86, "lower_mark_eV": -1.6, "upper_mark_eV": -0.2}}, "shares_within_0.3_eV_of_the_valence_band_top_percent": {"O 2p": 87, "Ba 5d": 4, "Ca 3d": 2, "the rest": 7}, "shares_within_0.3_eV_of_the_conduction_band_bottom_percent": {"Ba 5d": 83, "Ca 3d": 12, "O 2p": 3, "the rest": 1}, "shares_of_the_highest_filled_state_percent": {"O 2p": 87, "Ca 3d": 4, "the rest": 9}, "shares_of_the_lowest_empty_state_percent": {"Ba 5d": 83, "Ca 3d": 14, "O 2p": 2, "the rest": 1}}, "ground_state": {"method": "r²SCAN", "program": "our DFT code", "energy_above_hull_meV_per_atom": 89, "magnetic_order": "none"}, "notes_on_the_results": {"notes": ["The highest energy at which Ba 5p holds most of the states is −10.27 eV, and the next band begins 8.20 eV above that."]}, "run_times": {"this_property": ["Our DFT code, r²SCAN single point with density of states, 2 runs (6 atoms, 192 k-points, 1,734-point k-mesh for the density of states): 13 to 15 s each on 4 vCPUs (AMD EPYC).", "Of these, the runs added for the analysis of the shells (methods run: r²SCAN) used 60 vCPU-seconds.", "Of these, the runs added for the analysis of the band edges (methods run: r²SCAN) used 52 vCPU-seconds.", "A calculation may also rest on runs that weren't added for it."]}}